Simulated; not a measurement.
{"material": "amorphous Al₀.₇Zr₀.₃O₁.₂N₀.₃ on 4H-SiC", "family": "amorphous insulators on GaN and silicon carbide", "design": {"channel": "4H-SiC", "host": "Al", "guest": "Zr", "share": 0.3, "nitrogen": 0.2}, "what": "one periodic stack of amorphous Al₀.₇Zr₀.₃O₁.₂N₀.₃ and 4H-SiC(0001), with two interfaces", "formula": "Al31Zr13C120H24N15O62Si120", "method": "Quenched from the melt with the learned potential PET-MAD, and partly relaxed in r²SCAN with the channel's inner planes held. The barriers use this stack's line-up, HSE06 edges for the channel, and dielectric-dependent PBE0 edges for the vibrating glass. The channel is two mirrored halves, whose backs are capped with hydrogen and face each other across a gap.", "check_against_measurements": {"summary": "Barriers for holes were compared with 18 photoemission values from three groups, mostly of simple oxides on GaN. A change of insulator within one group's values was 0.63 eV off, against 1.03 eV for predicting no change, but among the metal oxides alone it was hardly better than predicting no change. Barriers for electrons failed the same check (1.6 eV off, no better than no change), and oxynitrides, the interface's own dipole and the other properties are unchecked.", "properties": {"barrier for holes": {"bar": "missed, with an error in a change of 0.63 eV, where 0.5 was allowed and predicting no change gives 1.03", "least_change_taken_as_resolved": "0.65 eV"}}, "failed": {"barrier for electrons": "an error in a change of 1.63 eV, against a bar of 0.50 and 1.60 for predicting no change"}}, "known_limit": "Against 12 measured cases on GaN and SiC, ten of this method's conduction edges were within about 0.8 eV, as often high as low. MgO's was about 3 eV too low, and that of an oxide of Al and Ti 1.5 eV too high. So a change in the barrier for electrons between insulators was no better than predicting none.", "caveats": ["By our own rule, a cell is partly crystallised if its cations' strongest Bragg peak is over half a perfect crystal's. Glassy ones have 0.15 to 0.4 of it, and some lie between.", "The hybrid's gaps of these glasses can miss those of real films by about 2 eV either way. Silica's is 9.9 eV against a measured 8.9 (Afanas'ev and Stesmans, 2000), and MgO's barriers on GaN are 2.3 eV for holes and 0.1 for electrons, against a measured 1.2 and 2.8 (Supardan and colleagues, 2019)."], "against_photoemission": "This very pair wasn't compared. In the check's Al₂O₃ on 4H-SiC, the insulator's conduction edge over the channel's valence edge is 0.82 eV below one group's measured value, and the barrier for holes is 0.71 eV above one group's measured value. Nitrogen moves the valence edge, and this design may miss by another amount.", "quench_ps": 13.8, "partly_crystallised": false, "strongest_bragg_peak_of_the_cations": 0.197, "barriers_ev": {"electrons": 0.238, "holes": 1.804}, "r2scan_gap_at_one_k_point_ev": 2.571, "largest_force_left_ev_angstrom": 0.085, "structure_from_learned_potential": {"lattice_angstrom": [[9.228, 5.328, 0.0], [-9.228, 5.328, 0.0], [0.0, 0.0, 44.434]], "sites_fractional": [["Si", 0.001, 0.5043, 0.619], ["Si", 0.1676, 0.8358, 0.6147], ["Si", 0.9957, 0.003, 0.6186], ["Si", 0.1672, 0.3363, 0.6177], ["Si", 0.335, 0.6684, 0.6166], ["Si", 0.3289, 0.1673, 0.617], ["Si", 0.5022, 0.5067, 0.6173], ["Si", 0.669, 0.8407, 0.6159], ["Si", 0.4931, 0.9989, 0.6159], ["Si", 0.665, 0.3385, 0.6195], ["Si", 0.8337, 0.668, 0.617], ["Si", 0.8315, 0.1694, 0.6175], ["C", 0.1673, 0.6676, 0.6027], ["C", 0.332, 0.0029, 0.6013], ["C", 0.1634, 0.1683, 0.6033], ["C", 0.3342, 0.5019, 0.603], ["C", 0.4997, 0.8358, 0.602], ["C", 0.4986, 0.337, 0.6038], ["C", 0.6686, 0.6716, 0.603], ["C", 0.8333, 0.0053, 0.6022], ["C", 0.6634, 0.1689, 0.6044], ["C", 0.8333, 0.5013, 0.6033], ["C", 0.999, 0.8362, 0.6033], ["C", 0.999, 0.3359, 0.6039], ["Si", 0.1664, 0.6662, 0.5602], ["Si", 0.3333, 0.0006, 0.5595], ["Si", 0.1657, 0.1668, 0.5606], ["Si", 0.3334, 0.4999, 0.5603], ["Si", 0.4998, 0.8338, 0.5598], ["Si", 0.4999, 0.3342, 0.5608], ["Si", 0.667, 0.6673, 0.5602], ["Si", 0.8337, 0.0013, 0.5601], ["Si", 0.6662, 0.1674, 0.5608], ["Si", 0.8333, 0.4999, 0.5607], ["Si", 0.9994, 0.8339, 0.5604], ["Si", 0.9996, 0.3337, 0.5608], ["C", 0.1667, 0.5, 0.546], ["C", 0.3333, 0.8333, 0.546], ["C", 0.1667, 1.0, 0.546], ["C", 0.3333, 0.3333, 0.546], ["C", 0.5, 0.6667, 0.546], ["C", 0.5, 0.1667, 0.546], ["C", 0.6667, 0.5, 0.546], ["C", 0.8333, 0.8333, 0.546], ["C", 0.6667, 1.0, 0.546], ["C", 0.8333, 0.3333, 0.546], ["C", 0.0, 0.6667, 0.546], ["C", 0.0, 0.1667, 0.546], ["Si", 0.1667, 0.5, 0.5034], ["Si", 0.3333, 0.8333, 0.5034], ["Si", 0.1667, 1.0, 0.5034], ["Si", 0.3333, 0.3333, 0.5034], ["Si", 0.5, 0.6667, 0.5034], ["Si", 0.5, 0.1667, 0.5034], ["Si", 0.6667, 0.5, 0.5034], ["Si", 0.8333, 0.8333, 0.5034], ["Si", 0.6667, 1.0, 0.5034], ["Si", 0.8333, 0.3333, 0.5034], ["Si", 0.0, 0.6667, 0.5034], ["Si", 0.0, 0.1667, 0.5034], ["C", 0.1667, 0.6667, 0.4892], ["C", 0.3333, 0.0, 0.4892], ["C", 0.1667, 0.1667, 0.4892], ["C", 0.3333, 0.5, 0.4892], ["C", 0.5, 0.8333, 0.4892], ["C", 0.5, 0.3333, 0.4892], ["C", 0.6667, 0.6667, 0.4892], ["C", 0.8333, 0.0, 0.4892], ["C", 0.6667, 0.1667, 0.4892], ["C", 0.8333, 0.5, 0.4892], ["C", 0.0, 0.8333, 0.4892], ["C", 0.0, 0.3333, 0.4892], ["Si", 0.1667, 0.6667, 0.4467], ["Si", 0.3333, 0.0, 0.4467], ["Si", 0.1667, 0.1667, 0.4467], ["Si", 0.3333, 0.5, 0.4467], ["Si", 0.5, 0.8333, 0.4467], ["Si", 0.5, 0.3333, 0.4467], ["Si", 0.6667, 0.6667, 0.4467], ["Si", 0.8333, 0.0, 0.4467], ["Si", 0.6667, 0.1667, 0.4467], ["Si", 0.8333, 0.5, 0.4467], ["Si", 0.0, 0.8333, 0.4467], ["Si", 0.0, 0.3333, 0.4467], ["C", 1.0, 0.5, 0.4327], ["C", 0.1667, 0.8333, 0.4327], ["C", 0.0, 0.0, 0.4327], ["C", 0.1667, 0.3333, 0.4327], ["C", 0.3333, 0.6667, 0.4327], ["C", 0.3333, 0.1667, 0.4327], ["C", 0.5, 0.5, 0.4327], ["C", 0.6667, 0.8333, 0.4327], ["C", 0.5, 1.0, 0.4327], ["C", 0.6667, 0.3333, 0.4327], ["C", 0.8333, 0.6667, 0.4327], ["C", 0.8333, 0.1667, 0.4327], ["Si", 1.0, 0.5, 0.3901], ["Si", 0.1667, 0.8333, 0.3901], ["Si", 0.0, 0.0, 0.3901], ["Si", 0.1667, 0.3333, 0.3901], ["Si", 0.3333, 0.6667, 0.3901], ["Si", 0.3333, 0.1667, 0.3901], ["Si", 0.5, 0.5, 0.3901], ["Si", 0.6667, 0.8333, 0.3901], ["Si", 0.5, 1.0, 0.3901], ["Si", 0.6667, 0.3333, 0.3901], ["Si", 0.8333, 0.6667, 0.3901], ["Si", 0.8333, 0.1667, 0.3901], ["C", 0.1667, 0.6667, 0.3759], ["C", 0.3333, 0.0, 0.3759], ["C", 0.1667, 0.1667, 0.3759], ["C", 0.3333, 0.5, 0.3759], ["C", 0.5, 0.8333, 0.3759], ["C", 0.5, 0.3333, 0.3759], ["C", 0.6667, 0.6667, 0.3759], ["C", 0.8333, 0.0, 0.3759], ["C", 0.6667, 0.1667, 0.3759], ["C", 0.8333, 0.5, 0.3759], ["C", 0.0, 0.8333, 0.3759], ["C", 0.0, 0.3333, 0.3759], ["H", 0.1667, 0.6667, 0.3518], ["H", 0.3333, 0.0, 0.3518], ["H", 0.1667, 0.1667, 0.3518], ["H", 0.3333, 0.5, 0.3518], ["H", 0.5, 0.8333, 0.3518], ["H", 0.5, 0.3333, 0.3518], ["H", 0.6667, 0.6667, 0.3518], ["H", 0.8333, 0.0, 0.3518], ["H", 0.6667, 0.1667, 0.3518], ["H", 0.8333, 0.5, 0.3518], ["H", 0.0, 0.8333, 0.3518], ["H", 0.0, 0.3333, 0.3518], ["Si", 0.0019, 0.502, 0.9963], ["Si", 0.1717, 0.8395, 0.9995], ["Si", 0.0038, 0.004, 0.0017], ["Si", 0.1702, 0.3352, 0.9999], ["Si", 0.3379, 0.6673, 0.9988], ["Si", 0.335, 0.1702, 0.0008], ["Si", 0.502, 0.5015, 0.0002], ["Si", 0.6692, 0.8341, 0.9998], ["Si", 0.4936, 0.9965, 0.9981], ["Si", 0.6652, 0.3344, 0.9991], ["Si", 0.8397, 0.6691, 0.0006], ["Si", 0.8338, 0.1652, 0.9997], ["C", 0.1694, 0.6686, 0.0118], ["C", 0.3337, 0.0028, 0.0147], ["C", 0.1685, 0.1703, 0.015], ["C", 0.3349, 0.5014, 0.0139], ["C", 0.5014, 0.833, 0.0137], ["C", 0.5012, 0.3364, 0.0148], ["C", 0.6702, 0.6673, 0.0136], ["C", 0.8345, 0.0005, 0.0146], ["C", 0.6661, 0.1656, 0.0124], ["C", 0.8368, 0.5006, 0.0131], ["C", 0.004, 0.8359, 0.0143], ["C", 0.0015, 0.3355, 0.0124], ["Si", 0.1672, 0.667, 0.0557], ["Si", 0.3335, 0.0003, 0.0567], ["Si", 0.1671, 0.1676, 0.057], ["Si", 0.3336, 0.5003, 0.0566], ["Si", 0.5001, 0.8333, 0.0562], ["Si", 0.5003, 0.3339, 0.0568], ["Si", 0.6671, 0.6666, 0.0565], ["Si", 0.833, 0.0001, 0.0569], ["Si", 0.6662, 0.1661, 0.0557], ["Si", 0.8342, 0.4998, 0.0561], ["Si", 0.001, 0.8338, 0.0569], ["Si", 0.0001, 0.3341, 0.0559], ["C", 0.1667, 0.5, 0.0707], ["C", 0.3333, 0.8333, 0.0707], ["C", 0.1667, 1.0, 0.0707], ["C", 0.3333, 0.3333, 0.0707], ["C", 0.5, 0.6667, 0.0707], ["C", 0.5, 0.1667, 0.0707], ["C", 0.6667, 0.5, 0.0707], ["C", 0.8333, 0.8333, 0.0707], ["C", 0.6667, 1.0, 0.0707], ["C", 0.8333, 0.3333, 0.0707], ["C", 0.0, 0.6667, 0.0707], ["C", 0.0, 0.1667, 0.0707], ["Si", 0.1667, 0.5, 0.1133], ["Si", 0.3333, 0.8333, 0.1133], ["Si", 0.1667, 1.0, 0.1133], ["Si", 0.3333, 0.3333, 0.1133], ["Si", 0.5, 0.6667, 0.1133], ["Si", 0.5, 0.1667, 0.1133], ["Si", 0.6667, 0.5, 0.1133], ["Si", 0.8333, 0.8333, 0.1133], ["Si", 0.6667, 1.0, 0.1133], ["Si", 0.8333, 0.3333, 0.1133], ["Si", 0.0, 0.6667, 0.1133], ["Si", 0.0, 0.1667, 0.1133], ["C", 0.1667, 0.6667, 0.1275], ["C", 0.3333, 0.0, 0.1275], ["C", 0.1667, 0.1667, 0.1275], ["C", 0.3333, 0.5, 0.1275], ["C", 0.5, 0.8333, 0.1275], ["C", 0.5, 0.3333, 0.1275], ["C", 0.6667, 0.6667, 0.1275], ["C", 0.8333, 0.0, 0.1275], ["C", 0.6667, 0.1667, 0.1275], ["C", 0.8333, 0.5, 0.1275], ["C", 0.0, 0.8333, 0.1275], ["C", 0.0, 0.3333, 0.1275], ["Si", 0.1667, 0.6667, 0.17], ["Si", 0.3333, 0.0, 0.17], ["Si", 0.1667, 0.1667, 0.17], ["Si", 0.3333, 0.5, 0.17], ["Si", 0.5, 0.8333, 0.17], ["Si", 0.5, 0.3333, 0.17], ["Si", 0.6667, 0.6667, 0.17], ["Si", 0.8333, 0.0, 0.17], ["Si", 0.6667, 0.1667, 0.17], ["Si", 0.8333, 0.5, 0.17], ["Si", 0.0, 0.8333, 0.17], ["Si", 0.0, 0.3333, 0.17], ["C", 1.0, 0.5, 0.184], ["C", 0.1667, 0.8333, 0.184], ["C", 0.0, 0.0, 0.184], ["C", 0.1667, 0.3333, 0.184], ["C", 0.3333, 0.6667, 0.184], ["C", 0.3333, 0.1667, 0.184], ["C", 0.5, 0.5, 0.184], ["C", 0.6667, 0.8333, 0.184], ["C", 0.5, 1.0, 0.184], ["C", 0.6667, 0.3333, 0.184], ["C", 0.8333, 0.6667, 0.184], ["C", 0.8333, 0.1667, 0.184], ["Si", 1.0, 0.5, 0.2267], ["Si", 0.1667, 0.8333, 0.2267], ["Si", 0.0, 0.0, 0.2267], ["Si", 0.1667, 0.3333, 0.2267], ["Si", 0.3333, 0.6667, 0.2267], ["Si", 0.3333, 0.1667, 0.2267], ["Si", 0.5, 0.5, 0.2267], ["Si", 0.6667, 0.8333, 0.2267], ["Si", 0.5, 1.0, 0.2267], ["Si", 0.6667, 0.3333, 0.2267], ["Si", 0.8333, 0.6667, 0.2267], ["Si", 0.8333, 0.1667, 0.2267], ["C", 0.1667, 0.6667, 0.2409], ["C", 0.3333, 0.0, 0.2409], ["C", 0.1667, 0.1667, 0.2409], ["C", 0.3333, 0.5, 0.2409], ["C", 0.5, 0.8333, 0.2409], ["C", 0.5, 0.3333, 0.2409], ["C", 0.6667, 0.6667, 0.2409], ["C", 0.8333, 0.0, 0.2409], ["C", 0.6667, 0.1667, 0.2409], ["C", 0.8333, 0.5, 0.2409], ["C", 0.0, 0.8333, 0.2409], ["C", 0.0, 0.3333, 0.2409], ["H", 0.1667, 0.6667, 0.2649], ["H", 0.3333, 0.0, 0.2649], ["H", 0.1667, 0.1667, 0.2649], ["H", 0.3333, 0.5, 0.2649], ["H", 0.5, 0.8333, 0.2649], ["H", 0.5, 0.3333, 0.2649], ["H", 0.6667, 0.6667, 0.2649], ["H", 0.8333, 0.0, 0.2649], ["H", 0.6667, 0.1667, 0.2649], ["H", 0.8333, 0.5, 0.2649], ["H", 0.0, 0.8333, 0.2649], ["H", 0.0, 0.3333, 0.2649], ["O", 0.8901, 0.6536, 0.902], ["O", 0.1068, 0.6072, 0.7198], ["O", 0.5622, 0.2612, 0.7486], ["Al", 0.6084, 0.3723, 0.7811], ["Al", 0.5585, 0.241, 0.843], ["Al", 0.507, 0.839, 0.9449], ["O", 0.4502, 0.1234, 0.7002], ["O", 0.0597, 0.6447, 0.7845], ["Al", 0.614, 0.8572, 0.7297], ["N", 0.0146, 0.5183, 0.6578], ["N", 0.3858, 0.2417, 0.8475], ["O", 0.2087, 0.7222, 0.9014], ["Al", 0.8074, 0.7486, 0.7302], ["Al", 0.1812, 0.1719, 0.9396], ["N", 0.8177, 0.8775, 0.9086], ["O", 0.3566, 0.6589, 0.9608], ["O", 0.9891, 0.1528, 0.7656], ["Al", 0.3579, 0.3719, 0.8221], ["Zr", 0.957, 0.0682, 0.8078], ["N", 0.3319, 0.173, 0.9625], ["O", 0.2472, 0.6579, 0.8311], ["O", 0.9516, 0.4028, 0.8302], ["O", 0.579, 0.1042, 0.862], ["N", 0.6758, 0.8394, 0.9607], ["Al", 0.4984, 0.5897, 0.7729], ["O", 0.2351, 0.4552, 0.7089], ["O", 0.1828, 0.4608, 0.9093], ["Al", 0.502, 0.3154, 0.9407], ["Al", 0.6108, 0.0061, 0.8341], ["Al", 0.1681, 0.9774, 0.7386], ["O", 0.5193, 0.527, 0.6549], ["O", 0.9708, 0.9982, 0.6546], ["N", 0.1735, 0.2395, 0.8098], ["Zr", 0.7149, 0.6731, 0.9327], ["N", 0.0045, 0.5045, 0.9568], ["O", 0.1837, 0.3396, 0.9618], ["Al", 0.5059, 0.833, 0.6715], ["Al", 0.3064, 0.0041, 0.6742], ["Al", 0.8185, 0.2822, 0.8068], ["N", 0.2991, 0.5413, 0.768], ["O", 0.499, 0.505, 0.9623], ["O", 0.0083, 0.0195, 0.9648], ["Al", 0.6169, 0.1278, 0.9022], ["Zr", 0.2948, 0.614, 0.8792], ["Al", 0.3982, 0.5137, 0.6861], ["N", 0.4592, 0.4119, 0.7862], ["O", 0.4707, 0.9194, 0.8074], ["O", 0.3142, 0.1451, 0.6529], ["O", 0.8561, 0.6809, 0.9632], ["O", 0.0153, 0.151, 0.9187], ["N", 0.8262, 0.6024, 0.7108], ["O", 0.7784, 0.5398, 0.776], ["O", 0.6146, 0.9736, 0.6978], ["Zr", 0.9616, 0.7621, 0.7958], ["Zr", 0.0366, 0.3675, 0.6856], ["O", 0.6667, 0.4052, 0.8621], ["O", 0.9502, 0.6577, 0.8375], ["Al", 0.0595, 0.5809, 0.822], ["O", 0.7797, 0.8703, 0.7088], ["O", 0.6178, 0.472, 0.9159], ["O", 0.6255, 0.8672, 0.8535], ["O", 0.6693, 0.8609, 0.6528], ["Zr", 0.9757, 0.3262, 0.9299], ["Zr", 0.4852, 0.4295, 0.88], ["O", 0.8275, 0.1668, 0.6556], ["Al", 0.3427, 0.4971, 0.9375], ["Zr", 0.0207, 0.6865, 0.6827], ["Zr", 0.9052, 0.4996, 0.7439], ["Al", 0.6741, 0.5085, 0.678], ["O", 0.4245, 0.8086, 0.753], ["O", 0.9455, 0.1564, 0.7058], ["O", 0.5191, 0.6936, 0.8058], ["O", 0.1703, 0.8498, 0.9616], ["O", 0.8818, 0.3228, 0.7693], ["O", 0.6778, 0.6437, 0.8596], ["Al", 0.6405, 0.8359, 0.892], ["Zr", 0.5017, 0.041, 0.7682], ["O", 0.1749, 0.35, 0.6544], ["Zr", 0.2135, 0.3122, 0.7654], ["O", 0.6895, 0.0318, 0.752], ["O", 0.1751, 0.8414, 0.6517], ["O", 0.6429, 0.7124, 0.7503], ["Al", 0.2, 0.1056, 0.8364], ["O", 0.4803, 0.1608, 0.9161], ["N", 0.6638, 0.3462, 0.658], ["O", 0.3017, 0.982, 0.7619], ["O", 0.8481, 0.1562, 0.9621], ["O", 0.1089, 0.961, 0.8098], ["O", 0.2544, 0.1796, 0.736], ["O", 0.8309, 0.658, 0.6544], ["O", 0.1628, 0.0166, 0.9155], ["Al", 0.009, 0.004, 0.8954], ["O", 0.9804, 0.8496, 0.7517], ["O", 0.802, 0.2569, 0.9067], ["N", 0.8393, 0.3211, 0.7129], ["O", 0.7921, 0.106, 0.8188], ["O", 0.5873, 0.9495, 0.9105], ["Al", 0.292, 0.6308, 0.7317], ["O", 0.0403, 0.0515, 0.8574], ["Al", 0.3693, 0.7226, 0.7965], ["Al", 0.8417, 0.0039, 0.6793], ["Al", 0.8614, 0.1825, 0.7406], ["Zr", 0.0517, 0.6857, 0.9307], ["O", 0.3595, 0.677, 0.6533], ["Al", 0.8507, 0.9983, 0.944], ["Zr", 0.6658, 0.1907, 0.6854], ["O", 0.6495, 0.3391, 0.9634], ["O", 0.4695, 0.9786, 0.6537], ["O", 0.3431, 0.3368, 0.9175], ["O", 0.8213, 0.8401, 0.8103], ["O", 0.1678, 0.9046, 0.703], ["O", 0.4591, 0.6989, 0.7043], ["Al", 0.6605, 0.7488, 0.8313], ["Al", 0.4375, 0.2574, 0.7215], ["N", 0.4592, 0.9676, 0.9608], ["Al", 0.8119, 0.5871, 0.8657], ["Al", 0.3329, 0.0214, 0.9413], ["O", 0.4976, 0.4305, 0.7047], ["N", 0.6238, 0.2345, 0.8052], ["O", 0.3678, 0.4894, 0.852], ["N", 0.4804, 0.6556, 0.906]]}, "structure_after_r2scan": {"lattice_angstrom": [[9.228, 5.328, 0.0], [-9.228, 5.328, 0.0], [0.0, 0.0, 44.434]], "sites_fractional": [["Si", 0.0, 0.5008, 0.6188], ["Si", 0.166, 0.8323, 0.6144], ["Si", 0.995, 0.9998, 0.6185], ["Si", 0.1728, 0.3374, 0.6186], ["Si", 0.3338, 0.6673, 0.6158], ["Si", 0.328, 0.163, 0.6173], ["Si", 0.5016, 0.5036, 0.617], ["Si", 0.6675, 0.8374, 0.6158], ["Si", 0.4926, 0.9957, 0.6157], ["Si", 0.6635, 0.3343, 0.6195], ["Si", 0.8328, 0.6649, 0.6169], ["Si", 0.831, 0.1659, 0.6175], ["C", 0.1656, 0.6649, 0.6024], ["C", 0.3313, 0.9998, 0.6014], ["C", 0.1636, 0.167, 0.6039], ["C", 0.3349, 0.5011, 0.6027], ["C", 0.4996, 0.8339, 0.6017], ["C", 0.4972, 0.3335, 0.6039], ["C", 0.668, 0.6691, 0.6032], ["C", 0.8326, 0.0023, 0.6023], ["C", 0.6635, 0.1662, 0.6044], ["C", 0.8322, 0.4982, 0.6034], ["C", 0.9981, 0.8338, 0.6032], ["C", 0.001, 0.3332, 0.6048], ["Si", 0.166, 0.6657, 0.56], ["Si", 0.3332, 0.0002, 0.5595], ["Si", 0.1658, 0.1668, 0.5609], ["Si", 0.3335, 0.4996, 0.5602], ["Si", 0.5, 0.8336, 0.5597], ["Si", 0.4995, 0.3333, 0.5609], ["Si", 0.667, 0.6669, 0.5603], ["Si", 0.8335, 0.0008, 0.5601], ["Si", 0.6661, 0.1668, 0.5608], ["Si", 0.8331, 0.4993, 0.5607], ["Si", 0.9992, 0.8334, 0.5604], ["Si", 0.0003, 0.3332, 0.5611], ["C", 0.1667, 0.5, 0.546], ["C", 0.3333, 0.8333, 0.546], ["C", 0.1667, 1.0, 0.546], ["C", 0.3333, 0.3333, 0.546], ["C", 0.5, 0.6667, 0.546], ["C", 0.5, 0.1667, 0.546], ["C", 0.6667, 0.5, 0.546], ["C", 0.8333, 0.8333, 0.546], ["C", 0.6667, 1.0, 0.546], ["C", 0.8333, 0.3333, 0.546], ["C", 0.0, 0.6667, 0.546], ["C", 0.0, 0.1667, 0.546], ["Si", 0.1667, 0.5, 0.5034], ["Si", 0.3333, 0.8333, 0.5034], ["Si", 0.1667, 1.0, 0.5034], ["Si", 0.3333, 0.3333, 0.5034], ["Si", 0.5, 0.6667, 0.5034], ["Si", 0.5, 0.1667, 0.5034], ["Si", 0.6667, 0.5, 0.5034], ["Si", 0.8333, 0.8333, 0.5034], ["Si", 0.6667, 1.0, 0.5034], ["Si", 0.8333, 0.3333, 0.5034], ["Si", 0.0, 0.6667, 0.5034], ["Si", 0.0, 0.1667, 0.5034], ["C", 0.1667, 0.6667, 0.4892], ["C", 0.3333, 0.0, 0.4892], ["C", 0.1667, 0.1667, 0.4892], ["C", 0.3333, 0.5, 0.4892], ["C", 0.5, 0.8333, 0.4892], ["C", 0.5, 0.3333, 0.4892], ["C", 0.6667, 0.6667, 0.4892], ["C", 0.8333, 0.0, 0.4892], ["C", 0.6667, 0.1667, 0.4892], ["C", 0.8333, 0.5, 0.4892], ["C", 0.0, 0.8333, 0.4892], ["C", 0.0, 0.3333, 0.4892], ["Si", 0.1667, 0.6667, 0.4467], ["Si", 0.3333, 0.0, 0.4467], ["Si", 0.1667, 0.1667, 0.4467], ["Si", 0.3333, 0.5, 0.4467], ["Si", 0.5, 0.8333, 0.4467], ["Si", 0.5, 0.3333, 0.4467], ["Si", 0.6667, 0.6667, 0.4467], ["Si", 0.8333, 0.0, 0.4467], ["Si", 0.6667, 0.1667, 0.4467], ["Si", 0.8333, 0.5, 0.4467], ["Si", 0.0, 0.8333, 0.4467], ["Si", 0.0, 0.3333, 0.4467], ["C", 1.0, 0.5, 0.4327], ["C", 0.1667, 0.8333, 0.4327], ["C", 0.0, 0.0, 0.4327], ["C", 0.1667, 0.3333, 0.4327], ["C", 0.3333, 0.6667, 0.4327], ["C", 0.3333, 0.1667, 0.4327], ["C", 0.5, 0.5, 0.4327], ["C", 0.6667, 0.8333, 0.4327], ["C", 0.5, 1.0, 0.4327], ["C", 0.6667, 0.3333, 0.4327], ["C", 0.8333, 0.6667, 0.4327], ["C", 0.8333, 0.1667, 0.4327], ["Si", 1.0, 0.5, 0.3901], ["Si", 0.1667, 0.8333, 0.3901], ["Si", 0.0, 0.0, 0.3901], ["Si", 0.1667, 0.3333, 0.3901], ["Si", 0.3333, 0.6667, 0.3901], ["Si", 0.3333, 0.1667, 0.3901], ["Si", 0.5, 0.5, 0.3901], ["Si", 0.6667, 0.8333, 0.3901], ["Si", 0.5, 1.0, 0.3901], ["Si", 0.6667, 0.3333, 0.3901], ["Si", 0.8333, 0.6667, 0.3901], ["Si", 0.8333, 0.1667, 0.3901], ["C", 0.1667, 0.6667, 0.3759], ["C", 0.3333, 0.0, 0.3759], ["C", 0.1667, 0.1667, 0.3759], ["C", 0.3333, 0.5, 0.3759], ["C", 0.5, 0.8333, 0.3759], ["C", 0.5, 0.3333, 0.3759], ["C", 0.6667, 0.6667, 0.3759], ["C", 0.8333, 0.0, 0.3759], ["C", 0.6667, 0.1667, 0.3759], ["C", 0.8333, 0.5, 0.3759], ["C", 0.0, 0.8333, 0.3759], ["C", 0.0, 0.3333, 0.3759], ["H", 0.1667, 0.6667, 0.3518], ["H", 0.3333, 0.0, 0.3518], ["H", 0.1667, 0.1667, 0.3518], ["H", 0.3333, 0.5, 0.3518], ["H", 0.5, 0.8333, 0.3518], ["H", 0.5, 0.3333, 0.3518], ["H", 0.6667, 0.6667, 0.3518], ["H", 0.8333, 0.0, 0.3518], ["H", 0.6667, 0.1667, 0.3518], ["H", 0.8333, 0.5, 0.3518], ["H", 0.0, 0.8333, 0.3518], ["H", 0.0, 0.3333, 0.3518], ["Si", 0.0004, 0.4994, 0.9964], ["Si", 0.1698, 0.8362, 0.9996], ["Si", 0.0026, 0.0014, 0.0017], ["Si", 0.1689, 0.3324, 0.0], ["Si", 0.3365, 0.6645, 0.999], ["Si", 0.3337, 0.1669, 0.0008], ["Si", 0.5006, 0.4986, 0.0004], ["Si", 0.6681, 0.8318, 0.9997], ["Si", 0.492, 0.9932, 0.9978], ["Si", 0.6641, 0.332, 0.9992], ["Si", 0.8375, 0.6665, 0.0005], ["Si", 0.8331, 0.163, 0.9997], ["C", 0.1683, 0.6662, 0.0118], ["C", 0.3326, 0.0001, 0.0147], ["C", 0.1676, 0.1677, 0.0149], ["C", 0.3337, 0.4988, 0.0139], ["C", 0.5006, 0.831, 0.0137], ["C", 0.5, 0.3337, 0.0148], ["C", 0.6687, 0.665, 0.0136], ["C", 0.8337, 0.9985, 0.0146], ["C", 0.6652, 0.1635, 0.0122], ["C", 0.8352, 0.4985, 0.013], ["C", 0.0023, 0.8335, 0.0141], ["C", 0.0007, 0.3332, 0.0123], ["Si", 0.1669, 0.6665, 0.0557], ["Si", 0.3333, 0.9998, 0.0567], ["Si", 0.1669, 0.1671, 0.057], ["Si", 0.3333, 0.4997, 0.0566], ["Si", 0.5, 0.833, 0.0562], ["Si", 0.5, 0.3335, 0.0568], ["Si", 0.6669, 0.6661, 0.0565], ["Si", 0.8328, 0.9996, 0.0568], ["Si", 0.666, 0.1656, 0.0557], ["Si", 0.8339, 0.4994, 0.056], ["Si", 0.0007, 0.8334, 0.0568], ["Si", 0.9999, 0.3336, 0.0559], ["C", 0.1667, 0.5, 0.0707], ["C", 0.3333, 0.8333, 0.0707], ["C", 0.1667, 1.0, 0.0707], ["C", 0.3333, 0.3333, 0.0707], ["C", 0.5, 0.6667, 0.0707], ["C", 0.5, 0.1667, 0.0707], ["C", 0.6667, 0.5, 0.0707], ["C", 0.8333, 0.8333, 0.0707], ["C", 0.6667, 1.0, 0.0707], ["C", 0.8333, 0.3333, 0.0707], ["C", 0.0, 0.6667, 0.0707], ["C", 0.0, 0.1667, 0.0707], ["Si", 0.1667, 0.5, 0.1133], ["Si", 0.3333, 0.8333, 0.1133], ["Si", 0.1667, 1.0, 0.1133], ["Si", 0.3333, 0.3333, 0.1133], ["Si", 0.5, 0.6667, 0.1133], ["Si", 0.5, 0.1667, 0.1133], ["Si", 0.6667, 0.5, 0.1133], ["Si", 0.8333, 0.8333, 0.1133], ["Si", 0.6667, 1.0, 0.1133], ["Si", 0.8333, 0.3333, 0.1133], ["Si", 0.0, 0.6667, 0.1133], ["Si", 0.0, 0.1667, 0.1133], ["C", 0.1667, 0.6667, 0.1275], ["C", 0.3333, 0.0, 0.1275], ["C", 0.1667, 0.1667, 0.1275], ["C", 0.3333, 0.5, 0.1275], ["C", 0.5, 0.8333, 0.1275], ["C", 0.5, 0.3333, 0.1275], ["C", 0.6667, 0.6667, 0.1275], ["C", 0.8333, 0.0, 0.1275], ["C", 0.6667, 0.1667, 0.1275], ["C", 0.8333, 0.5, 0.1275], ["C", 0.0, 0.8333, 0.1275], ["C", 0.0, 0.3333, 0.1275], ["Si", 0.1667, 0.6667, 0.17], ["Si", 0.3333, 0.0, 0.17], ["Si", 0.1667, 0.1667, 0.17], ["Si", 0.3333, 0.5, 0.17], ["Si", 0.5, 0.8333, 0.17], ["Si", 0.5, 0.3333, 0.17], ["Si", 0.6667, 0.6667, 0.17], ["Si", 0.8333, 0.0, 0.17], ["Si", 0.6667, 0.1667, 0.17], ["Si", 0.8333, 0.5, 0.17], ["Si", 0.0, 0.8333, 0.17], ["Si", 0.0, 0.3333, 0.17], ["C", 1.0, 0.5, 0.184], ["C", 0.1667, 0.8333, 0.184], ["C", 0.0, 0.0, 0.184], ["C", 0.1667, 0.3333, 0.184], ["C", 0.3333, 0.6667, 0.184], ["C", 0.3333, 0.1667, 0.184], ["C", 0.5, 0.5, 0.184], ["C", 0.6667, 0.8333, 0.184], ["C", 0.5, 1.0, 0.184], ["C", 0.6667, 0.3333, 0.184], ["C", 0.8333, 0.6667, 0.184], ["C", 0.8333, 0.1667, 0.184], ["Si", 1.0, 0.5, 0.2267], ["Si", 0.1667, 0.8333, 0.2267], ["Si", 0.0, 0.0, 0.2267], ["Si", 0.1667, 0.3333, 0.2267], ["Si", 0.3333, 0.6667, 0.2267], ["Si", 0.3333, 0.1667, 0.2267], ["Si", 0.5, 0.5, 0.2267], ["Si", 0.6667, 0.8333, 0.2267], ["Si", 0.5, 1.0, 0.2267], ["Si", 0.6667, 0.3333, 0.2267], ["Si", 0.8333, 0.6667, 0.2267], ["Si", 0.8333, 0.1667, 0.2267], ["C", 0.1667, 0.6667, 0.2409], ["C", 0.3333, 0.0, 0.2409], ["C", 0.1667, 0.1667, 0.2409], ["C", 0.3333, 0.5, 0.2409], ["C", 0.5, 0.8333, 0.2409], ["C", 0.5, 0.3333, 0.2409], ["C", 0.6667, 0.6667, 0.2409], ["C", 0.8333, 0.0, 0.2409], ["C", 0.6667, 0.1667, 0.2409], ["C", 0.8333, 0.5, 0.2409], ["C", 0.0, 0.8333, 0.2409], ["C", 0.0, 0.3333, 0.2409], ["H", 0.1667, 0.6667, 0.2649], ["H", 0.3333, 0.0, 0.2649], ["H", 0.1667, 0.1667, 0.2649], ["H", 0.3333, 0.5, 0.2649], ["H", 0.5, 0.8333, 0.2649], ["H", 0.5, 0.3333, 0.2649], ["H", 0.6667, 0.6667, 0.2649], ["H", 0.8333, 0.0, 0.2649], ["H", 0.6667, 0.1667, 0.2649], ["H", 0.8333, 0.5, 0.2649], ["H", 0.0, 0.8333, 0.2649], ["H", 0.0, 0.3333, 0.2649], ["O", 0.8838, 0.6443, 0.902], ["O", 0.0961, 0.5855, 0.7189], ["O", 0.554, 0.2454, 0.7485], ["Al", 0.6002, 0.3558, 0.781], ["Al", 0.5541, 0.2271, 0.8427], ["Al", 0.5049, 0.8329, 0.9448], ["O", 0.4424, 0.1074, 0.7004], ["O", 0.0536, 0.6295, 0.7846], ["Al", 0.6041, 0.8408, 0.7298], ["N", 0.0113, 0.5093, 0.6578], ["N", 0.3809, 0.2281, 0.8471], ["O", 0.1989, 0.7089, 0.901], ["Al", 0.7997, 0.7349, 0.73], ["Al", 0.1779, 0.1658, 0.9399], ["N", 0.8152, 0.8719, 0.9085], ["O", 0.356, 0.6539, 0.9612], ["O", 0.9828, 0.1379, 0.7651], ["Al", 0.3498, 0.3583, 0.8221], ["Zr", 0.9516, 0.0525, 0.807], ["N", 0.3304, 0.1682, 0.9624], ["O", 0.2418, 0.6436, 0.8313], ["O", 0.9476, 0.3851, 0.8295], ["O", 0.5762, 0.0921, 0.8618], ["N", 0.6747, 0.836, 0.9606], ["Al", 0.493, 0.5748, 0.7731], ["O", 0.2202, 0.4289, 0.7114], ["O", 0.1813, 0.4534, 0.9092], ["Al", 0.5001, 0.3112, 0.9409], ["Al", 0.6065, 0.9927, 0.8338], ["Al", 0.1609, 0.9602, 0.7389], ["O", 0.515, 0.5184, 0.6548], ["O", 0.9694, 0.992, 0.6546], ["N", 0.167, 0.2237, 0.8093], ["Zr", 0.7095, 0.6661, 0.9323], ["N", 0.0037, 0.5006, 0.9568], ["O", 0.1818, 0.3352, 0.9618], ["Al", 0.4986, 0.8178, 0.6718], ["Al", 0.3009, 0.9927, 0.6739], ["Al", 0.8131, 0.2665, 0.8061], ["N", 0.2944, 0.5288, 0.7686], ["O", 0.497, 0.4988, 0.9623], ["O", 0.0072, 0.0166, 0.9647], ["Al", 0.6162, 0.1241, 0.9018], ["Zr", 0.2924, 0.6062, 0.8793], ["Al", 0.37, 0.4775, 0.6834], ["N", 0.4509, 0.3954, 0.786], ["O", 0.466, 0.9036, 0.8073], ["O", 0.3112, 0.1366, 0.6532], ["O", 0.8519, 0.6765, 0.9629], ["O", 0.0137, 0.1446, 0.9185], ["N", 0.8157, 0.5866, 0.7106], ["O", 0.7704, 0.5228, 0.7761], ["O", 0.5999, 0.9559, 0.6987], ["Zr", 0.956, 0.746, 0.7959], ["Zr", 0.0262, 0.3586, 0.6867], ["O", 0.662, 0.389, 0.8625], ["O", 0.9435, 0.6395, 0.8377], ["Al", 0.0537, 0.5643, 0.822], ["O", 0.7723, 0.8565, 0.7084], ["O", 0.6133, 0.4647, 0.9156], ["O", 0.6204, 0.854, 0.8535], ["O", 0.6661, 0.8559, 0.653], ["Zr", 0.9746, 0.3211, 0.9301], ["Zr", 0.4784, 0.4115, 0.8796], ["O", 0.8255, 0.1609, 0.6558], ["Al", 0.3405, 0.4924, 0.9378], ["Zr", 0.0129, 0.6758, 0.6819], ["Zr", 0.8951, 0.4845, 0.7432], ["Al", 0.663, 0.4959, 0.6778], ["O", 0.4205, 0.7936, 0.7525], ["O", 0.9361, 0.1429, 0.7054], ["O", 0.5133, 0.6772, 0.8061], ["O", 0.1667, 0.8446, 0.9615], ["O", 0.8752, 0.3074, 0.7686], ["O", 0.6703, 0.6261, 0.8593], ["Al", 0.6383, 0.8327, 0.8923], ["Zr", 0.4955, 0.0243, 0.7676], ["O", 0.1972, 0.361, 0.6561], ["Zr", 0.2072, 0.299, 0.7647], ["O", 0.6837, 0.0153, 0.7522], ["O", 0.1705, 0.8326, 0.6515], ["O", 0.6357, 0.698, 0.7501], ["Al", 0.1945, 0.0913, 0.8358], ["O", 0.4789, 0.1567, 0.9158], ["N", 0.6596, 0.336, 0.6583], ["O", 0.2947, 0.9639, 0.7621], ["O", 0.8482, 0.1528, 0.962], ["O", 0.1023, 0.9454, 0.8096], ["O", 0.2462, 0.1615, 0.7365], ["O", 0.8286, 0.6511, 0.6544], ["O", 0.1608, 0.0096, 0.9155], ["Al", 0.0069, 0.9971, 0.8952], ["O", 0.9729, 0.834, 0.7517], ["O", 0.8016, 0.2532, 0.9065], ["N", 0.8302, 0.3065, 0.7127], ["O", 0.7865, 0.0901, 0.8181], ["O", 0.5881, 0.9474, 0.9107], ["Al", 0.2869, 0.6122, 0.7314], ["O", 0.0365, 0.0394, 0.8572], ["Al", 0.3633, 0.7066, 0.7965], ["Al", 0.8369, 0.9908, 0.6789], ["Al", 0.8535, 0.1664, 0.7403], ["Zr", 0.046, 0.6806, 0.9311], ["O", 0.3526, 0.6752, 0.6523], ["Al", 0.8489, 0.9936, 0.944], ["Zr", 0.6564, 0.1761, 0.6846], ["O", 0.6474, 0.3352, 0.9634], ["O", 0.4689, 0.9747, 0.6535], ["O", 0.3401, 0.331, 0.9176], ["O", 0.8152, 0.8236, 0.8104], ["O", 0.1625, 0.8904, 0.7031], ["O", 0.4434, 0.6758, 0.7035], ["Al", 0.6548, 0.7343, 0.8316], ["Al", 0.4283, 0.2405, 0.7214], ["N", 0.4542, 0.9598, 0.9606], ["Al", 0.8051, 0.5724, 0.8659], ["Al", 0.3308, 0.0167, 0.9412], ["O", 0.4818, 0.4083, 0.7036], ["N", 0.6176, 0.2181, 0.8048], ["O", 0.3603, 0.4732, 0.8528], ["N", 0.4789, 0.6545, 0.9072]]}, "definitions": "The barrier for holes is the channel's valence edge less the insulator's, and that for electrons is the insulator's conduction edge less the channel's. By our own rule, the glass's valence edge passes over one filled level for every 20 anions, which in oxides usually puts it 0.2 to 0.7 eV under the highest, and with nitrogen can put it further. Its conduction edge passes over up to as many empty levels that are spread over fewer than ten atoms.", "run_times": ["r²SCAN and HSE06 on the channel's crystal (8 atoms): 8 s on 16 vCPUs (Intel Xeon).", "melt, quench and vibrations of the glass with PET-MAD, 6 runs (115 atoms): 2,243 to 3,361 s each on 4 vCPUs (AMD EPYC).", "r²SCAN relaxation of the glass in the DFT code, 6 runs (115 atoms): 124 to 427 s each on 16 vCPUs (AMD EPYC).", "levels of the glass in the DFT code, once with HSE06 and twice with dielectric-dependent PBE0, 6 runs (115 atoms): 169 to 324 s each on 16 vCPUs (AMD EPYC, Intel Xeon).", "melt and quench of the insulator on the channel with PET-MAD, 10 runs (289 atoms): 1,290 to 4,561 s each on 16 vCPUs (AMD EPYC).", "r²SCAN relaxation of the stack in the DFT code, 10 runs (385 atoms): 181 to 527 s each on 16 vCPUs (AMD EPYC, Intel Xeon)."]}